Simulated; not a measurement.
{"formula": "C12H14CdCl2N2", "space_group": "P2_1/c", "property": "orbital make-up of the electronic states", "method": {"name": "r²SCAN+rVV10, with Löwdin's projections of the states", "program": "our DFT code", "known_error": "In our tests on 61 crystals, our DFT code and VASP agreed within 0.05 eV on a centre and 1 point on a share nine times in ten, but another choice of orbitals often changes a share by 10 to 60% of itself, and typically moves a centre by 0.1 eV, or by 0.3 for an early metal's d and 0.7 for a metal's p."}, "notes": ["Our DFT code projects the states on free atoms' orbitals, made orthogonal by Löwdin's method, and our own script averages over energy, so counts and shares are approximate.", "A shell's centre is the mean energy of the middle 80% of its filled states, over all its element's atoms, and its marks are the means around their 10% and 90% points. Its count includes its share of the bonds, so a formally empty shell has one too.", "What a shell has below the lowest energy that is counted, as in the 2s bands of N, O and F, is left out, so its count can be short.", "In our tests against measurement (in arXiv:1505.05245 and arXiv:2007.11150), r²SCAN put the d states of Zn and Cd 1.6 to 3.2 eV too high.", "Energies are from the valence-band top, and states are counted down to −12 eV, or −17 for Cd 4d. A shell may have gaps between its marks, so its centre is a mean and needn't be a level. Weight in a distant band can pull a mark far out, and the centre too.", "The shares of the highest filled and the lowest empty state are means over any states that are degenerate with them. Those within 0.3 eV can differ, since a flatter band nearby can outweigh that state.", "The rest of the states lies in shells that aren't named, such as most elements' outer s, or in no orbital, as between the atoms. Most metals' empty p shells aren't projected on, so their neighbours' counts and shares take in part of that weight.", "The remaining notes are on the crystal's structure and ground state.", "The gap in r²SCAN+rVV10 is typically 20 to 30% too narrow, by our tests."], "values": {"filled_shells": {"N 2p": {"electrons_per_atom": 3.5, "centre_eV": -3.7, "lower_mark_eV": -8.4, "upper_mark_eV": -0.7}, "H 1s": {"electrons_per_atom": 0.7, "centre_eV": -5.06, "lower_mark_eV": -9.0, "upper_mark_eV": -2.5}, "Cd 4d": {"electrons_per_atom": 10.0, "centre_eV": -6.19, "lower_mark_eV": -6.5, "upper_mark_eV": -5.3}, "C 2p": {"electrons_per_atom": 2.9, "centre_eV": -4.46, "lower_mark_eV": -8.9, "upper_mark_eV": -0.9}, "Cl 3p": {"electrons_per_atom": 5.7, "centre_eV": -1.05, "lower_mark_eV": -2.7, "upper_mark_eV": -0.3}}, "shares_within_0.3_eV_of_the_valence_band_top_percent": {"Cl 3p": 54, "N 2p": 22, "C 2p": 9, "Cd 4d": 7, "H 1s": 3, "the rest": 6}, "shares_within_0.3_eV_of_the_conduction_band_bottom_percent": {"C 2p": 66, "N 2p": 25, "H 1s": 2, "the rest": 6}, "shares_of_the_highest_filled_state_percent": {"Cl 3p": 79, "N 2p": 8, "Cd 4d": 6, "C 2p": 4, "H 1s": 1, "the rest": 2}, "shares_of_the_lowest_empty_state_percent": {"C 2p": 65, "N 2p": 25, "H 1s": 3, "Cl 3p": 1, "the rest": 6}}, "structure": {"cell": {"a": 3.79, "b": 14.585, "c": 11.398, "beta": 88.74}, "sites": [["N", "4e", 0.0087, 0.1563, 0.0525], ["H", "4e", 0.0717, 0.0891, 0.6403], ["H", "4e", 0.0143, 0.5721, 0.1119], ["H", "4e", 0.2279, 0.6979, 0.5989], ["H", "4e", 0.2499, 0.1254, 0.2069], ["H", "4e", 0.2982, 0.2095, 0.7697], ["H", "4e", 0.3609, 0.646, 0.1493], ["H", "4e", 0.4149, 0.5685, 0.031], ["Cd", "2a", 0, 0, 0], ["C", "4e", 0.0544, 0.1604, 0.614], ["C", "4e", 0.1107, 0.7219, 0.5185], ["C", "4e", 0.093, 0.685, 0.9925], ["C", "4e", 0.152, 0.1811, 0.1538], ["C", "4e", 0.1792, 0.228, 0.6876], ["C", "4e", 0.2284, 0.6145, 0.0757], ["Cl", "4e", 0.5104, 0.0339, 0.8419]], "relaxed_in": "r²SCAN+rVV10", "starting_structure": "a measured one from the Crystallography Open Database"}, "ground_state": {"method": "r²SCAN+rVV10", "program": "our DFT code", "energy_above_hull_meV_per_atom": 148, "magnetic_order": "none"}, "notes_on_the_results": {"notes": ["The remaining notes are on the crystal's structure and ground state.", "Its volume ends 6% smaller than in the measured structure from which it began. The calculation leaves out thermal and zero-point expansion."]}, "run_times": {"this_property": ["Our DFT code, r²SCAN+rVV10 single point with density of states (62 atoms, 63 k-points, 300-point k-mesh for the density of states): 1.7 min on 16 vCPUs (AMD EPYC)."]}}